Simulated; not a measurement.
{"formula": "Fe2Ni3Ir2", "space_group": "C2/m", "property": "orbital make-up of the electronic states", "method": {"name": "r²SCAN, with Löwdin's projections of the states", "program": "our DFT code", "known_error": "In our tests on 61 crystals, our DFT code and VASP agreed within 0.05 eV on a centre and 1 point on a share nine times in ten, but another choice of orbitals often changes a share by 10 to 60% of itself, and typically moves a centre by 0.1 eV, or by 0.3 for an early metal's d and 0.7 for a metal's p."}, "notes": ["Our DFT code projects the states on free atoms' orbitals, made orthogonal by Löwdin's method, and our own script averages over energy, so counts and shares are approximate.", "A shell's centre is the mean energy of the middle 80% of its filled states, over all its element's atoms, and its marks are the means around their 10% and 90% points. Its count includes its share of the bonds, so a formally empty shell has one too.", "Energies are from the Fermi level, and states are counted down to −12 eV. A shell may have gaps between its marks, so its centre is a mean and needn't be a level. Weight in a distant band can pull a mark far out, and the centre too.", "Densities of states are of both spins, and are converged to about 5%, except beside narrow peaks and in dips. Those at the Fermi level are averaged over about 0.1 eV, so beside a steep edge they take in its tail.", "The rest of the states lies in shells that aren't named, such as most elements' outer s, or in no orbital, as between the atoms. Most metals' empty p shells aren't projected on, so their neighbours' counts and shares take in part of that weight.", "These states are calculated without spin–orbit coupling, which would split Ir 5d.", "The remaining notes are on the crystal's structure and ground state.", "r²SCAN puts the magnetic metals Cr, Fe and Co too low in energy beside many of their compounds, so one that has been made can seem unstable, most of all where that element is among its competing phases.", "r²SCAN can give a metal moments that are too large, or that the real one lacks, and can choose the wrong order."], "structure": {"cell": {"a": 8.29, "b": 3.606, "c": 5.762, "beta": 98.18}, "sites": [["Fe", "4i", 0.4266, 0, 0.2717], ["Ni", "2a", 0, 0, 0], ["Ni", "4i", 0.2888, 0, 0.8674], ["Ir", "4i", 0.1408, 0, 0.4224]], "relaxed_in": "r²SCAN", "starting_structure": "a calculated one from the Alexandria database"}, "values": {"filled_shells": {"Fe 3d": {"electrons_per_atom": 6.6, "centre_eV": -3.3, "lower_mark_eV": -5.5, "upper_mark_eV": -0.9}, "Ni 3d": {"electrons_per_atom": 8.8, "centre_eV": -2.24, "lower_mark_eV": -4.3, "upper_mark_eV": -0.8}, "Ir 5d": {"electrons_per_atom": 8.0, "centre_eV": -3.53, "lower_mark_eV": -6.0, "upper_mark_eV": -0.7}}, "states_at_the_fermi_level_per_eV_per_atom": 0.87, "mean_states_per_eV_per_atom_in_ranges_from_the_fermi_level": {"−1.5 to 0 eV": 1.38, "−0.3 to 0 eV": 1.08, "0 to 0.3 eV": 0.77, "0 to 1.5 eV": 0.81}, "shares_at_the_fermi_level_percent": {"Ni 3d": 43, "Ir 5d": 33, "Fe 3d": 15, "the rest": 9}, "states_at_the_fermi_level_per_eV_per_atom_of_its_element": {"Fe 3d": 0.46, "Ni 3d": 0.87, "Ir 5d": 1.0}}, "ground_state": {"method": "r²SCAN", "program": "our DFT code", "energy_above_hull_meV_per_atom": 81, "magnetic_order": "ferromagnetic"}, "notes_on_the_results": {"notes": ["Within 1.5 eV of the Fermi level the density of states, per eV and atom and averaged over about 0.1 eV, is highest (2.03) at the lower end of that range. Within 1.5 eV of the Fermi level it is lowest (0.64) at +0.50 eV."]}, "run_times": {"this_property": ["Our DFT code, r²SCAN single point with density of states (7 atoms, 726 k-points, 4,800-point k-mesh for the density of states, spin-polarised): 87 s on 16 vCPUs (AMD EPYC)."]}}